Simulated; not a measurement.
{"formula": "VO(H2PO4)2", "space_group": "P4/ncc", "property": "effective masses", "method": {"name": "r²SCAN+U without spin–orbit coupling or phonons, as the bare bands' conductivity masses, averaged over each edge's carriers at 300 K", "program": "The DFT code and BoltzTraP2 26.3.1"}, "notes": ["A carrier's mass is the harmonic mean over directions.", "The distance to the next band is the least at one k-point, among the states within 0.1 eV of the edge.", "The moments are held in their order, which a real crystal may have lost at 300 K. Another order, even of nearly the same energy, can halve or double a heavy mass.", "Values are capped at 50 mₑ. A heavier mass is only rough, and the interpolation's noise can make it far too light.", "These masses can depend strongly on the U, and with the same U two codes differed by a quarter in one of our tests. Real carriers in such a crystal may hop as small polarons, which are left out.", "The remaining notes are on the crystal's structure and ground state.", "r²SCAN+U can choose the wrong magnetic order, or give one to a crystal that really has none.", "A U can give moments to a compound with one d electron that really has none, as it does the metal SrVO₃, and VO₂, whose ions really pair."], "caution": "Some of these results are doubtful; see the notes after them.", "values": {"electron_mass_mₑ": 4.2, "electron_masses_by_direction_mₑ": {"in the ab plane": "over 50", "along c": 1.5}, "electron_density_of_states_mass_mₑ": 10, "effective_density_of_conduction_states_at_300_K_per_cm3": 8.1e+20, "conduction_bottom_at": "X", "distance_to_the_next_conduction_band_of_its_spin_eV": 0.0, "hole_mass_mₑ": "over 50", "hole_masses_by_direction_mₑ": {"in the ab plane": "over 50", "along c": "over 50"}, "hole_density_of_states_mass_mₑ": 26, "effective_density_of_valence_states_at_300_K_per_cm3": 3.3e+21, "valence_top_at": "M", "distance_to_the_next_valence_band_of_its_spin_eV": 0.0}, "structure": {"origin_choice": 2, "cell": {"a": 8.98, "c": 7.837}, "sites": [["V", "4c", 0.25, 0.25, 0.1984], ["H", "16g", 0.0779, 0.7125, 0.0554], ["P", "8f", 0.5402, 0.4598, 0.25], ["O", "4c", 0.25, 0.25, 0.4931], ["O", "16g", 0.0732, 0.1238, 0.7423], ["O", "16g", 0.1141, 0.6138, 0.0874]], "relaxed_in": "r²SCAN+U (U = 1 eV on V)", "starting_structure": "a measured one from the Crystallography Open Database"}, "ground_state": {"method": "r²SCAN+U", "program": "dft", "energy_above_hull_meV_per_atom": 0, "magnetic_order": "antiferromagnetic", "kind_of_order_is_decided_in_this_method": false}, "notes_on_the_results": {"notes": ["Electrons, whose edge lies at X: 62 mₑ in the ab plane and 1.48 along c, with a harmonic mean of 4.24. Their density-of-states mass, with all bands and valleys, is 10.1 mₑ. At the edge's own wavevector, the next band of its spin lies 0.01 eV higher. Among the states within 0.1 eV of the edge, that vertical distance falls to zero.", "Holes, whose edge lies at M: 120 mₑ in the ab plane and 220 along c, with a harmonic mean of 140. Their density-of-states mass, with all bands and valleys, is 25.8 mₑ. At the edge's own wavevector, the next band of its spin lies 0.03 eV lower. Among the states within 0.1 eV of the edge, that vertical distance falls to zero.", "The gap of these bands, 2.45 eV, is well under HSE06's, 4.12, but HSE06 can overstate the gaps of such compounds, so either may be the nearer.", "A check of the slopes at some points suggests that the interpolation makes the holes about 8% too heavy.", "The remaining notes are on the crystal's structure and ground state.", "The magnetic order is undecided, since the lowest states are too close to rank with confidence."], "on_the_method": {"known_error": "We have no test on magnets or on bands as narrow as its electrons' and holes', whose masses depend strongly on the functional and the U, and whose real carriers often hop as small polarons."}}, "run_times": {"this_property": ["r²SCAN+U single point with band energies, 5 runs (64 atoms, 72 k-points, spin-polarised): from 50 s (bands at 18 k-points) to 8.8 min (bands at 320 k-points) on 16 vCPUs (AMD EPYC), summing to 22 min.", "BoltzTraP2, band interpolation and Boltzmann transport (64 atoms, 12 bands, 146 irreducible k-points): 4 s on 4 vCPUs (AMD EPYC).", "Together these used 5.8 vCPU-hours."]}}